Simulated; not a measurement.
{"formula": "Rb2LiScCl6", "space_group": "Fm-3m", "property": "electric field gradients and quadrupole couplings", "method": {"name": "r²SCAN+rVV10", "program": "dft", "known_error": "In our tests on 74 crystals, 83 quadrupole couplings of various elements lay typically 10% from the measured ones, and within 25% four times in five, though small ones can be far off."}, "notes": ["The gradients are for atoms at rest. Vzz is the tensor's principal value of largest size. A coupling is the size of eQVzz/h, for the isotope's tabulated quadrupole moment Q (Stone, IAEA, INDC(NDS)-0833, 2021).", "The remaining notes are on the crystal's structure and ground state.", "The gap of a halide in r²SCAN+rVV10 is typically 25 to 35% too narrow, by our tests."], "values": {"sites": {"Rb": {"Vzz_1e21_V_per_m2": 0.0}, "Li": {"Vzz_1e21_V_per_m2": 0.0}, "Sc": {"Vzz_1e21_V_per_m2": 0.0}, "Cl": {"Vzz_1e21_V_per_m2": 5.73, "asymmetry": 0.0, "Vzz_axis": "along ⟨100⟩ (along its bonds to Li and Sc)", "isotope": "35Cl", "quadrupole_coupling_size_MHz": 11.3, "highest_NQR_line_MHz": 5.66}}}, "structure": {"cell": {"a": 10.005}, "sites": [["Rb", "8c", 0.25, 0.25, 0.25], ["Li", "4a", 0, 0, 0], ["Sc", "4b", 0.5, 0.5, 0.5], ["Cl", "24e", 0.2526, 0, 0]], "relaxed_in": "r²SCAN+rVV10", "starting_structure": "a calculated one from the Materials Project"}, "ground_state": {"method": "r²SCAN+rVV10", "program": "dft", "energy_above_hull_meV_per_atom": 0, "magnetic_order": "none"}, "notes_on_the_results": {"notes": ["Among the atoms of Cl, Vzz lies along 3 different directions.", "By Löwdin's projections, Cl's p orbital along the axis of Vzz holds 1.81 electrons, and the two across it 1.91 each on average. These counts move charge from anions to cations, so they compare only between sites with like neighbours, and to about 0.03 electron. In our tests an imbalance of under 0.2 electron followed the gradient poorly."]}, "run_times": {"this_property": ["r²SCAN+rVV10 single point with electric field gradients (10 atoms, 6×6×6 k-mesh): 15 s on 4 vCPUs (Intel Xeon).", "r²SCAN+rVV10 single point (10 atoms, 6×6×6 k-mesh): 18 s on 4 vCPUs (Intel Xeon).", "Together these used 2.2 vCPU-minutes."]}}